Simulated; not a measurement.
{"formula": "InAlWO6", "space_group": "P-31c", "property": "electronic permittivity and Born charges", "method": {"name": "HSE06 perturbation theory, with the ions held, on the structure from r²SCAN", "program": "dft", "known_error": "In our tests of HSE06 on 19 crystals without moments, the electronic permittivity was typically 2% from the measured one, and at worst 35% too low."}, "notes": ["The indices and the reflectance, at normal incidence, hold well below the gap and above the vibrations, and the polarisability is by Clausius and Mossotti's relation. A single permittivity is a mean over directions, and the single index and the reflectance follow from the mean electronic permittivity. The principal indices are listed lowest first, and the birefringence is their spread.", "Tensors have x along a and y in the plane of a and b, and a Born tensor is that of the atom at its site's listed position, with a row for each direction of the field.", "The structure's stability wasn't tested in HSE06.", "The values leave out spin–orbit coupling.", "The remaining notes are on the crystal's structure and ground state.", "In a wide-gap oxide of Ti, V, Nb, Ta, Mo or W, the gap in r²SCAN is typically 0 to 15% below the measured edge of absorption, by our tests."], "structure": {"cell": {"a": 4.982, "c": 9.185}, "sites": [["In", "2b", 0, 0, 0], ["Al", "2c", "1/3", "2/3", 0.25], ["W", "2d", "2/3", "1/3", 0.25], ["O", "12i", 0.0027, 0.36, 0.1375]], "relaxed_in": "r²SCAN", "starting_structure": "a calculated one from the Alexandria database"}, "values": {"electronic_permittivity": 4.33, "refractive_index": 2.08, "principal_refractive_indices": [2.01, 2.115, 2.115], "birefringence": 0.105, "reflectance_below_the_gap": 0.123, "electronic_polarisability_Å3_per_formula_unit": 12.4, "electronic_permittivity_tensor": [[4.47, 0, 0], [0, 4.47, 0], [0, 0, 4.04]], "born_charges_e": [{"site": "In", "mean": 4.06, "tensor": [[3.79, -0.8, 0], [0.8, 3.79, 0], [0, 0, 4.6]]}, {"site": "Al", "mean": 2.96, "tensor": [[3.65, 0, 0], [0, 3.65, 0], [0, 0, 1.57]]}, {"site": "W", "mean": 7.37, "tensor": [[7.9, 0, 0], [0, 7.9, 0], [0, 0, 6.29]]}, {"site": "O", "mean": -2.4, "tensor": [[-3.32, -0.18, 0.98], [-0.09, -1.79, -0.39], [1.08, -0.37, -2.08]]}]}, "ground_state": {"method": "r²SCAN", "program": "dft", "energy_above_hull_meV_per_atom": 12, "magnetic_order": "none"}, "run_times": {"this_property": ["HSE06 single point (18 atoms, 18 k-points): 11 s on 16 vCPUs (AMD EPYC).", "HSE06 DFPT permittivity and Born charges with their ground state (18 atoms, 18 k-points, further k-points of its own for the field's response): 63 s on 16 vCPUs (AMD EPYC).", "Together these used 20 vCPU-minutes."]}}